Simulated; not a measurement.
{"formula": "LiInBr4", "space_group": "P-42c", "property": "electric field gradients and quadrupole couplings", "method": {"name": "r²SCAN+rVV10", "program": "dft", "known_error": "In our tests on 74 crystals, 83 quadrupole couplings of various elements lay typically 10% from the measured ones, and within 25% four times in five, though small ones can be far off."}, "notes": ["The gradients are for atoms at rest. Vzz is the tensor's principal value of largest size. A coupling is the size of eQVzz/h, for the isotope's tabulated quadrupole moment Q (Stone, IAEA, INDC(NDS)-0833, 2021).", "Spin–orbit coupling is left out, which can move the gradients at and beside In. In our tests it moved some heavy elements' by next to nothing, and Bi's in Bi₂Se₃ by over half.", "The remaining notes are on the crystal's structure and ground state.", "The gap of a halide in r²SCAN+rVV10 is typically 25 to 35% too narrow, by our tests."], "caution": "Some of these results are doubtful; see the notes after them.", "values": {"sites": {"Li": {"Vzz_1e21_V_per_m2": -0.012, "asymmetry": 0.0, "isotope": "7Li", "quadrupole_coupling_size_MHz": 0.011, "highest_NQR_line_MHz": 0.006}, "In": {"Vzz_1e21_V_per_m2": 0.37, "asymmetry": 0.85, "isotope": "115In", "quadrupole_coupling_size_MHz": 6.95, "highest_NQR_line_MHz": 1.09}, "Br": {"Vzz_1e21_V_per_m2": 36.0, "asymmetry": 0.28, "Vzz_axis": "towards a neighbouring In", "isotope": "79Br", "quadrupole_coupling_size_MHz": 268, "highest_NQR_line_MHz": 136}}}, "structure": {"cell": {"a": 5.735, "c": 11.373}, "sites": [["Li", "2e", 0, 0, 0], ["In", "2b", 0.5, 0, 0.25], ["Br", "8n", 0.2622, 0.252, 0.6224]], "relaxed_in": "r²SCAN+rVV10", "starting_structure": "a calculated one, made by putting other elements into a structure from the Materials Project or the Crystallography Open Database and relaxing it with the learned potential PET-OMat"}, "ground_state": {"method": "r²SCAN+rVV10", "program": "dft", "energy_above_hull_meV_per_atom": 45, "magnetic_order": "none"}, "notes_on_the_results": {"notes": ["By Löwdin's projections, Br's p orbital along the axis of Vzz holds 1.59 electrons, and the two across it 1.92 each on average. These counts move charge from anions to cations, so they compare only between sites with like neighbours, and to about 0.03 electron. In our tests such counts followed large changes of a gradient, but not always those of about 10%.", "Where the asymmetry is near 1, Vzz's sign and axis say little."]}, "run_times": {"this_property": ["r²SCAN+rVV10 single point with electric field gradients (12 atoms, 100 k-points): 24 s on 4 vCPUs (Intel Xeon).", "r²SCAN+rVV10 single point (12 atoms, 100 k-points): 33 s on 4 vCPUs (Intel Xeon).", "Together these used 3.8 vCPU-minutes."]}}